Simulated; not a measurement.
{"formula": "Ag2Ga2Sn", "space_group": "C2/m", "property": "orbital make-up of the electronic states", "method": {"name": "r²SCAN, with Löwdin's projections of the states", "program": "our DFT code", "known_error": "In our tests on 61 crystals, our DFT code and VASP agreed within 0.05 eV on a centre and 1 point on a share nine times in ten, but another choice of orbitals often changes a share by 10 to 60% of itself, and typically moves a centre by 0.1 eV, or by 0.3 for an early metal's d and 0.7 for a metal's p."}, "notes": ["Our DFT code projects the states on free atoms' orbitals, made orthogonal by Löwdin's method, and our own script averages over energy, so counts and shares are approximate.", "A shell's centre is the mean energy of the middle 80% of its filled states, over all its element's atoms, and its marks are the means around their 10% and 90% points. Its count includes its share of the bonds, so a formally empty shell has one too.", "Energies are from the Fermi level, and states are counted down to −12 eV, or −17 for Ga 4s, Ga 4p, Sn 5s and Sn 5p. A shell may have gaps between its marks, so its centre is a mean and needn't be a level. Weight in a distant band can pull a mark far out, and the centre too.", "Densities of states are of both spins, and are converged to about 5%, except beside narrow peaks and in dips. Those at the Fermi level are averaged over about 0.1 eV, so beside a steep edge they take in its tail.", "The rest of the states lies in shells that aren't named, such as most elements' outer s, or in no orbital, as between the atoms. Most metals' empty p shells aren't projected on, so their neighbours' counts and shares take in part of that weight.", "These states are calculated without spin–orbit coupling, which would split Sn 5p.", "The remaining notes are on the crystal's structure and ground state.", "r²SCAN puts grey tin, the reference for Sn, about 0.1 eV per atom too far below white tin, the metal (against the real difference in Mehl et al., arXiv:2010.07168). So a metal's formation energy can be about 0.1 eV too high for each Sn atom, as our fit to measured intermetallics also finds, with a wide scatter. That changes its energy above the hull only where elemental Sn is a competing phase."], "structure": {"cell": {"a": 8.775, "b": 4.035, "c": 6.565, "beta": 122.96}, "sites": [["Ag", "4i", 0.1806, 0, 0.7556], ["Ga", "4i", 0.4013, 0, 0.5965], ["Sn", "2a", 0, 0, 0]], "relaxed_in": "r²SCAN", "starting_structure": "a calculated one from the Alexandria database"}, "values": {"filled_shells": {"Ag 4d": {"electrons_per_atom": 9.8, "centre_eV": -5.42, "lower_mark_eV": -6.3, "upper_mark_eV": -4.3}, "Ga 4s": {"electrons_per_atom": 1.3, "centre_eV": -6.19, "lower_mark_eV": -9.8, "upper_mark_eV": -1.4}, "Ga 4p": {"electrons_per_atom": 2.2, "centre_eV": -4.05, "lower_mark_eV": -8.7, "upper_mark_eV": -0.7}, "Sn 5s": {"electrons_per_atom": 1.6, "centre_eV": -7.06, "lower_mark_eV": -10.0, "upper_mark_eV": -1.8}, "Sn 5p": {"electrons_per_atom": 2.6, "centre_eV": -3.4, "lower_mark_eV": -7.4, "upper_mark_eV": -0.7}}, "states_at_the_fermi_level_per_eV_per_atom": 0.3, "mean_states_per_eV_per_atom_in_ranges_from_the_fermi_level": {"−1.5 to 0 eV": 0.31, "−0.3 to 0 eV": 0.3, "0 to 0.3 eV": 0.31, "0 to 1.5 eV": 0.37}, "shares_at_the_fermi_level_percent": {"Ga 4p": 37, "Sn 5p": 25, "Ga 4s": 16, "Ag 4d": 8, "Sn 5s": 5, "the rest": 9}, "states_at_the_fermi_level_per_eV_per_atom_of_its_element": {"Ag 4d": 0.059, "Ga 4s": 0.12, "Ga 4p": 0.28, "Sn 5s": 0.08, "Sn 5p": 0.37}}, "ground_state": {"method": "r²SCAN", "program": "our DFT code", "energy_above_hull_meV_per_atom": 129, "magnetic_order": "none"}, "notes_on_the_results": {"notes": ["Within 1.5 eV of the Fermi level the density of states, per eV and atom and averaged over about 0.1 eV, is highest (0.43) at the upper end of that range. Within 1.5 eV of the Fermi level it is lowest (0.29) at −0.55 eV."]}, "run_times": {"this_property": ["Our DFT code, r²SCAN single point with density of states (5 atoms, 10×10×10 k-mesh, 19×19×19 k-mesh for the density of states): 67 s on 16 vCPUs (Intel Xeon)."]}}